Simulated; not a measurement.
{"material": "amorphous Nb₀.₇Zr₀.₃O₂.₃₅ on InGaAs₂", "family": "amorphous insulators on silicon, germanium and other cubic channels", "design": {"channel": "InGaAs2", "host": "Nb", "guest": "Zr", "share": 0.3, "nitrogen": 0}, "what": "one cell of amorphous Nb₀.₇Zr₀.₃O₂.₃₅", "formula": "Nb20Zr9O68", "method": "Quenched from the melt with the learned potential PET-MAD, which also gave the vibrations, and relaxed with its cell in r²SCAN (our DFT code). The gap with vibrations is from one snapshot, so its difference from the gap at rest is noisy. A gap is at Γ. It passes over one filled level for every 20 anions, and up to as many empty ones that are spread over fewer than ten atoms. The number of empty levels that are passed over is 2 in r²SCAN, 2 in HSE06, and in dielectric-dependent PBE0 2 at rest and 0 in the snapshot. So those four gaps may not all end on the same level. With no empty level passed over in each, and the same filled ones, the gaps would be 3.64, 4.70, 5.47 and 5.21 eV. Our DFT code is version 0.2.0, and VASP is version 6.6.1, in our patched build r10. PET-MAD gives forces in two ways, as the gradient of its energy and by a quicker direct prediction, which needn't agree with it. This cell was quenched with the gradient, and the glasses in the method's own check against measurements with the direct forces. The optical permittivity is from r²SCAN in VASP.", "check_against_measurements": {"summary": "This method failed its check, against internal photoemission from one group on 12 channels and photoemission from seven groups on silicon. Between channels, a change in the insulator's conduction edge over the channel's valence edge was 0.68 eV off (root mean square), where 0.5 was allowed and predicting no change gives 0.70. A change of insulator was 0.69 eV off for electrons, against 0.64, and 0.87 for holes, against 0.92. Without silica, both were about twice as far off as predicting no change. Against internal photoemission, the conduction edges of insulators other than silica lay 0.5 eV too low on silicon, on average, and 0.5 eV too high on germanium. Barriers for holes were 0.7 eV too high on average, and Al₂O₃'s and HfO₂'s on silicon 0.9 to 2.3 eV too high. Nine of the alloy channels weren't compared, SiGe among them. The channel's gap, which the barrier for electrons subtracts, is unchecked, as are the density, the permittivity and the bonds.", "properties": {}}, "caveats": ["By our own rule, a cell is partly crystallised if its cations' strongest Bragg peak is over half a perfect crystal's. Glassy ones have 0.15 to 0.4 of it, and some lie between.", "The hybrid's gaps of these glasses can miss those of real films by about 2 eV either way. Silica's is 9.9 eV against a measured 8.9 (Afanas'ev and Stesmans, 2000)."], "quench_ps": 14.1, "partly_crystallised": false, "density_g_cm3": 3.972, "optical_permittivity_zz": 3.995, "gap_ev": {"r2scan": 3.822, "hse06": 4.891, "dielectric_dependent_pbe0": 5.662, "dielectric_dependent_pbe0_with_vibrations": 5.215}, "cations": {"Nb": {"anions_around": 5.1, "median_bond_angstrom": 1.924}, "Zr": {"anions_around": 6.0, "median_bond_angstrom": 2.093}}, "largest_force_left_ev_angstrom": 0.05, "structure_from_learned_potential": {"lattice_angstrom": [[11.678, 0.0, 0.0], [0.0, 11.678, 0.0], [0.0, 0.0, 11.678]], "sites_fractional": [["Nb", 0.4589, 0.1633, 0.7876], ["O", 0.5614, 0.7097, 0.3811], ["Nb", 0.3428, 0.1131, 0.3714], ["O", 0.6803, 0.7078, 0.019], ["O", 0.9149, 0.2273, 0.3373], ["O", 0.7159, 0.9043, 0.8488], ["Nb", 0.4173, 0.1638, 0.0902], ["Nb", 0.6303, 0.5864, 0.1338], ["Nb", 0.0581, 0.0571, 0.878], ["Nb", 0.7709, 0.2842, 0.4011], ["Nb", 0.8176, 0.5124, 0.6047], ["Zr", 0.7207, 0.298, 0.0919], ["Zr", 0.3454, 0.903, 0.9084], ["O", 0.8141, 0.1557, 0.1408], ["O", 0.3497, 0.8029, 0.78], ["O", 0.793, 0.2927, 0.931], ["O", 0.4239, 0.5205, 0.4818], ["O", 0.9731, 0.5779, 0.2627], ["Nb", 0.1655, 0.2249, 0.6216], ["O", 0.8976, 0.1299, 0.7951], ["O", 0.32, 0.8828, 0.5193], ["O", 0.7294, 0.0951, 0.672], ["O", 0.4092, 0.086, 0.9519], ["O", 0.1297, 0.1392, 0.7552], ["O", 0.4748, 0.6418, 0.1254], ["O", 0.6691, 0.4629, 0.0499], ["Nb", 0.1589, 0.8861, 0.4804], ["O", 0.9615, 0.9341, 0.8424], ["O", 0.7653, 0.8664, 0.3511], ["Zr", 0.4399, 0.5829, 0.3238], ["O", 0.1007, 0.3681, 0.1197], ["O", 0.1211, 0.8015, 0.6156], ["O", 0.3487, 0.2741, 0.8127], ["O", 0.1704, 0.6134, 0.4881], ["O", 0.7165, 0.9392, 0.1191], ["Nb", 0.658, 0.8608, 0.9947], ["O", 0.3859, 0.0663, 0.2128], ["O", 0.6599, 0.261, 0.5148], ["O", 0.147, 0.5934, 0.1305], ["O", 0.889, 0.374, 0.1364], ["Zr", 0.7967, 0.0175, 0.2573], ["O", 0.8341, 0.4169, 0.4721], ["O", 0.0877, 0.4519, 0.8466], ["O", 0.2745, 0.1569, 0.5263], ["Nb", 0.968, 0.5572, 0.8404], ["O", 0.35, 0.4695, 0.2043], ["O", 0.5795, 0.9473, 0.5847], ["Nb", 0.3078, 0.6265, 0.0834], ["O", 0.0982, 0.7958, 0.3661], ["O", 0.306, 0.2708, 0.0872], ["O", 0.4339, 0.4796, 0.7442], ["O", 0.0262, 0.139, 0.0106], ["O", 0.505, 0.8804, 0.9871], ["O", 0.0561, 0.0004, 0.5191], ["O", 0.3065, 0.5243, 0.963], ["O", 0.0432, 0.2339, 0.5262], ["O", 0.4157, 0.0038, 0.7599], ["Nb", 0.4988, 0.5507, 0.6211], ["O", 0.7287, 0.0978, 0.398], ["O", 0.4872, 0.0825, 0.424], ["O", 0.5048, 0.707, 0.6353], ["O", 0.7488, 0.6536, 0.2339], ["Nb", 0.8268, 0.9691, 0.7447], ["O", 0.2408, 0.5896, 0.7177], ["Zr", 0.1363, 0.6305, 0.3197], ["Zr", 0.272, 0.4423, 0.8087], ["O", 0.2949, 0.7667, 0.0185], ["O", 0.8117, 0.3473, 0.6877], ["Nb", 0.9979, 0.5021, 0.1286], ["O", 0.9625, 0.0256, 0.2671], ["O", 0.2058, 0.3696, 0.6571], ["Nb", 0.615, 0.0964, 0.5357], ["O", 0.1287, 0.2075, 0.2622], ["Nb", 0.2372, 0.3573, 0.2307], ["O", 0.3405, 0.2666, 0.327], ["Nb", 0.7712, 0.2351, 0.7852], ["O", 0.5633, 0.2257, 0.0931], ["O", 0.9336, 0.5762, 0.0015], ["Nb", 0.7193, 0.7194, 0.3764], ["O", 0.299, 0.6729, 0.2688], ["O", 0.5806, 0.5093, 0.2665], ["O", 0.2097, 0.0153, 0.3647], ["O", 0.6067, 0.2065, 0.8331], ["O", 0.0372, 0.6854, 0.7954], ["O", 0.161, 0.4506, 0.3299], ["Zr", 0.9841, 0.2228, 0.1568], ["O", 0.8211, 0.5522, 0.7684], ["O", 0.4993, 0.1705, 0.6335], ["O", 0.6499, 0.5041, 0.6132], ["Zr", 0.4333, 0.866, 0.6431], ["Zr", 0.0495, 0.1178, 0.3896], ["Nb", 0.1195, 0.6413, 0.6359], ["O", 0.7923, 0.6462, 0.5035], ["O", 0.6994, 0.3216, 0.2708], ["O", 0.9849, 0.5421, 0.6293], ["O", 0.1875, 0.9779, 0.9207], ["O", 0.8506, 0.8853, 0.6273]]}, "structure_after_r2scan": {"lattice_angstrom": [[11.387, -0.201, -0.127], [-0.201, 11.993, 0.1], [-0.127, 0.1, 11.537]], "sites_fractional": [["Nb", 0.4489, 0.1597, 0.7741], ["O", 0.5698, 0.7161, 0.3863], ["Nb", 0.3303, 0.1182, 0.3531], ["O", 0.6763, 0.7115, 0.0122], ["O", 0.924, 0.2315, 0.3553], ["O", 0.7008, 0.9108, 0.85], ["Nb", 0.4062, 0.172, 0.0803], ["Nb", 0.6438, 0.5913, 0.1342], ["Nb", 0.0538, 0.0582, 0.8852], ["Nb", 0.7769, 0.2869, 0.4075], ["Nb", 0.8124, 0.5173, 0.6057], ["Zr", 0.7207, 0.2992, 0.0975], ["Zr", 0.3373, 0.9043, 0.9112], ["O", 0.8087, 0.1569, 0.1513], ["O", 0.3302, 0.8083, 0.7804], ["O", 0.7861, 0.2868, 0.9338], ["O", 0.4183, 0.531, 0.4863], ["O", 0.9736, 0.5655, 0.2553], ["Nb", 0.1702, 0.2348, 0.636], ["O", 0.8933, 0.1343, 0.7994], ["O", 0.3104, 0.8745, 0.5237], ["O", 0.7177, 0.1, 0.6751], ["O", 0.3937, 0.0981, 0.9412], ["O", 0.1332, 0.1363, 0.7649], ["O", 0.4854, 0.6454, 0.1281], ["O", 0.6791, 0.4648, 0.0607], ["Nb", 0.1481, 0.8785, 0.4719], ["O", 0.952, 0.9392, 0.8429], ["O", 0.7795, 0.8712, 0.3622], ["Zr", 0.4502, 0.5882, 0.3253], ["O", 0.1046, 0.3567, 0.1205], ["O", 0.1085, 0.782, 0.6028], ["O", 0.3282, 0.2648, 0.7754], ["O", 0.1699, 0.6046, 0.4828], ["O", 0.7282, 0.9335, 0.1215], ["Nb", 0.6542, 0.8622, 0.9981], ["O", 0.3595, 0.0696, 0.197], ["O", 0.6661, 0.2531, 0.5217], ["O", 0.1535, 0.58, 0.1246], ["O", 0.8933, 0.361, 0.1445], ["Zr", 0.7998, 0.0183, 0.2618], ["O", 0.8333, 0.4214, 0.4752], ["O", 0.0965, 0.4443, 0.8482], ["O", 0.2404, 0.1732, 0.5034], ["Nb", 0.9791, 0.5491, 0.8329], ["O", 0.3636, 0.4743, 0.2012], ["O", 0.5762, 0.9483, 0.5804], ["Nb", 0.3158, 0.6246, 0.0791], ["O", 0.0964, 0.7852, 0.3542], ["O", 0.3099, 0.2883, 0.0703], ["O", 0.4515, 0.4636, 0.7534], ["O", 0.0246, 0.1352, 0.0199], ["O", 0.4992, 0.8919, 0.9986], ["O", 0.0419, 0.9845, 0.5132], ["O", 0.3176, 0.5298, 0.9549], ["O", 0.0269, 0.2175, 0.5636], ["O", 0.4225, 0.9977, 0.763], ["Nb", 0.4889, 0.5583, 0.6314], ["O", 0.7203, 0.0962, 0.3956], ["O", 0.4713, 0.0784, 0.4144], ["O", 0.504, 0.7097, 0.6545], ["O", 0.7614, 0.6735, 0.2301], ["Nb", 0.8144, 0.9768, 0.7447], ["O", 0.2745, 0.5845, 0.7029], ["Zr", 0.1385, 0.6253, 0.313], ["Zr", 0.2803, 0.4398, 0.8043], ["O", 0.2958, 0.7627, 0.0182], ["O", 0.8124, 0.3566, 0.6953], ["Nb", 0.0016, 0.4874, 0.1249], ["O", 0.9699, 0.0472, 0.2704], ["O", 0.1907, 0.3842, 0.6502], ["Nb", 0.6083, 0.0927, 0.5272], ["O", 0.1459, 0.2068, 0.2759], ["Nb", 0.2486, 0.3607, 0.2267], ["O", 0.3623, 0.2695, 0.311], ["Nb", 0.7678, 0.2377, 0.7836], ["O", 0.5608, 0.2209, 0.0915], ["O", 0.9335, 0.5547, 0.9947], ["Nb", 0.7315, 0.7259, 0.378], ["O", 0.3055, 0.6705, 0.2656], ["O", 0.5989, 0.5227, 0.276], ["O", 0.2034, 0.0089, 0.3667], ["O", 0.5943, 0.2162, 0.8217], ["O", 0.0674, 0.6709, 0.8045], ["O", 0.1716, 0.4485, 0.325], ["Zr", 0.9894, 0.2118, 0.1686], ["O", 0.8217, 0.562, 0.7652], ["O", 0.4828, 0.1602, 0.6186], ["O", 0.6433, 0.5172, 0.6058], ["Zr", 0.4296, 0.8623, 0.6478], ["Zr", 0.0601, 0.1257, 0.4157], ["Nb", 0.1334, 0.6312, 0.6337], ["O", 0.8081, 0.6482, 0.5027], ["O", 0.6972, 0.3219, 0.2771], ["O", 0.9931, 0.537, 0.6403], ["O", 0.1795, 0.974, 0.9327], ["O", 0.8331, 0.8978, 0.6255]]}, "run_times": ["r²SCAN and HSE06 on the channel's crystal in our DFT code (8 atoms): 279 s on 16 vCPUs (AMD EPYC).", "melt and quench of the insulator on the channel with PET-MAD, 10 runs (234 atoms): 508 to 1,313 s each on 16 vCPUs (AMD EPYC, Intel Xeon).", "r²SCAN relaxation of the stack in our DFT code, 10 runs (234 atoms): 307 to 776 s each on 16 vCPUs (AMD EPYC, Intel Xeon).", "melt, quench and vibrations of the glass with PET-MAD, on its energy's gradient, 6 runs (97 atoms): 2,373 to 2,907 s each on 4 vCPUs (AMD EPYC, Intel Xeon).", "r²SCAN relaxation of the glass in our DFT code, 6 runs (97 atoms): 133 to 528 s each on 16 vCPUs (AMD EPYC, Intel Xeon).", "levels of the glass in our DFT code, once with HSE06 and twice with dielectric-dependent PBE0, 6 runs (97 atoms): 214 to 276 s each on 16 vCPUs (AMD EPYC)."]}